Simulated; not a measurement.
{"title": "NH₃(g) + CH₃* → NH₂* + CH₄(g), at a surface Ga atom on otherwise H-covered GaN(0001), with one In atom in the nearest like top site that isn't bonded to the site", "sort": "exchange with a surface group", "process": "epitaxy on GaN from the vapour, or its doping, pretreatment or contamination", "equation": "NH₃(g) + CH₃* → NH₂* + CH₄(g)", "surface": "H-covered GaN(0001), with one In atom in the nearest like top site that isn't bonded to the site: the face that ends in Ga. Three top atoms in four bear H, except at the reacting site. The site is two neighbouring top atoms (Ga and Ga), of which the first bears CH₃ and the second H. The step takes place at the first of those two atoms. In the equation, * marks a group on the surface.", "molecules": ["ammonia"], "series": [{"series": "exchange with a surface group, as a guest atom changes (reaction: NH₃(g) + CH₃* → NH₂* + CH₄(g); crystal: GaN; face: (0001); cover of the other sites: H; other atom's group: H; at a surface Ga atom, with one top atom in four uncovered)", "what_changes": "a guest atom", "here": "with one In atom in the nearest like top site that isn't bonded to the site"}], "method": {"slab": "The slab has 8 atomic layers, and was built at the bulk's r²SCAN+rVV10 lattice constants. Its lowest two layers are held, as is the underside's ending of H on three dangling bonds in four and BF₃ on the fourth. The top's reconstruction and cover were chosen, and weren't tested against others. For this record DFT relaxed all but the 45 held atoms of the slab's 129 (Ga₄₇InB₃CH₂₀N₄₈F₉), in a periodic cell of 11.01 by 11.01 Å at 120° (1.05 nm²) that is 27.5 Å high.", "dft": "Plane-wave PAW DFT in our DFT code, with a cutoff of 570 eV (around which the plane waves fade out), a 2×2 mesh of k-points shifted from Γ by 0.5 and 0.5 of a step, Gaussian smearing of 0.02 eV and a dipole correction. Each gas is one molecule in a box, at the same cutoff. Structures were converged on r²SCAN+rVV10's own forces, to 0.03 eV/Å unless a doubt says otherwise, by our optimiser, in which a learned potential only chooses the next point. Each energy is then a single point with a search for lower electronic states, magnetic ones included. The values in HSE06-D3(BJ), rev-vdW-DF2, RPBE and ωB97M-V are such single points on r²SCAN+rVV10's structures, and not those methods' own minima or saddles. RPBE has no dispersion term, so can put a state that dispersion binds, as it does a large adsorbed molecule, far too high.", "search": "Paths were searched with the potential PET-MAD (PET-MAD-S 1.6, learned from r²SCAN without spin), with D3(BJ) added. From 1 choice of reacting atoms it relaxed 96 poses with the bonds half made, tried to climb from 2 of them to saddles, and drove the bonds from 10 other starts, and found 12 paths, repeats included. 2 of the lowest paths were then tried in DFT. The record gives one that runs downhill from the gas if there is one, and otherwise the lowest, preferring those without side reactions. Each saddle has a negative curvature in DFT, and was followed down on both sides. A lower path, or another reaction altogether, may exist. Any barrier between the gas and the path's start wasn't searched for in DFT.", "zero_point_terms": "They are harmonic, from the vibrations of 12 atoms at and around the reacting bonds, with all the others held. Each is for r²SCAN+rVV10's own states, and needn't suit a method whose value is between others.", "warnings": "The optimiser's points go through the program's interface for dynamics, which can warn of a trajectory's energy whenever the search jumps to an unrelated structure. A real change of electronic state at a given structure shows against its single point, and is then listed as a doubt."}, "known_errors": ["This sort of step hasn't been checked against measurements. Where 17 of our saddles' energies from the gas were set against experiments, mostly for small molecules on silicon and metals, r²SCAN+rVV10 was off by 0.38 eV on average (70% of their mean size), and too low in 16. On the same structures the error was 0.30 eV (55%) in rev-vdW-DF2, 0.28 eV (51%) in RPBE.", "In 94 random steps of this kind, a second search with two to four times the tries found a path more than 0.1 eV lower, or one with no barrier, in 6, where barriers averaged 1.0 eV. Six slower ones hadn't ended, and neither search can find a mechanism that wasn't among its routes.", "On our structures, mostly of non-metals, VASP's single points repeated 133 of r²SCAN+rVV10's barriers to 0.008 eV on average (1% of their mean size), and 159 reaction energies to 0.012 eV (1%). A finer k-mesh moved such values by under 0.01 eV on average (under 1%), and by 0.17 eV at most.", "Energies are electronic ones, extrapolated to no smearing, with no zero-point, thermal or entropy terms and no spin–orbit coupling. They hold for this slab and coverage, and the slab's size wasn't varied for this case."], "doubts": ["Some of these results are doubtful; see the notes after them."], "reacting_bonds": {"site_and_mechanism": "the molecule's H atom bonds to the surface group's C atom, and the rest of the molecule stays on the surface", "bonds_to_form": ["H131–C126"], "bonds_to_break": ["N130–H131", "Ga6–C126"], "pairs_that_the_search_drew_together": ["N130–Ga6"]}, "outcome": "One saddle was found on the path.", "values": [{"quantity": "barrier", "definition": "The energy of the saddle less that of the path's start.", "eV": {"r²SCAN+rVV10": 1.49, "HSE06-D3(BJ)": 1.57, "rev-vdW-DF2": 1.44, "RPBE": 1.48, "ωB97M-V": 1.68}, "agreement": "The slab's 4 methods with dispersion span 0.24 eV, or 16% of r²SCAN+rVV10's value.", "zero_point_term_to_add_eV": {"r²SCAN+rVV10": -0.16}}, {"quantity": "saddle's energy from the gas", "definition": "The energy of the saddle less that of the reactants apart. It's negative where the saddle lies below the gas's level.", "eV": {"r²SCAN+rVV10": -0.45, "HSE06-D3(BJ)": -0.37, "rev-vdW-DF2": -0.27, "RPBE": 0.36, "ωB97M-V": -0.28}, "agreement": "The slab's 4 methods with dispersion agree on the sign, and span 0.18 eV, or 40% of r²SCAN+rVV10's value. RPBE, without dispersion, has the opposite sign to r²SCAN+rVV10.", "zero_point_term_to_add_eV": {"r²SCAN+rVV10": -0.02}}, {"quantity": "reverse barrier", "definition": "The energy of the saddle less that of the path's end.", "eV": {"r²SCAN+rVV10": 0.23, "HSE06-D3(BJ)": 0.25, "rev-vdW-DF2": 0.26, "RPBE": 0.4, "ωB97M-V": 0.38}, "agreement": "The slab's 4 methods with dispersion span 0.15 eV, or 65% of r²SCAN+rVV10's value.", "zero_point_term_to_add_eV": {"r²SCAN+rVV10": -0.06}}, {"quantity": "adsorption energy", "definition": "The energy of the path's start less that of the reactants apart. It's negative where the gas binds, before it reacts. Only places near the reacting sites were searched.", "eV": {"r²SCAN+rVV10": -1.95, "HSE06-D3(BJ)": -1.93, "rev-vdW-DF2": -1.71, "RPBE": -1.11, "ωB97M-V": -1.96}, "agreement": "The slab's 4 methods with dispersion agree on the sign, and span 0.25 eV, or 13% of r²SCAN+rVV10's value. RPBE, without dispersion, has the same sign as r²SCAN+rVV10.", "zero_point_term_to_add_eV": {"r²SCAN+rVV10": 0.14}}, {"quantity": "reaction energy", "definition": "The energy of the products apart less that of the reactants apart. It's negative where the step releases energy. The surface after was relaxed from this path's end, and may not be in its lowest form.", "eV": {"r²SCAN+rVV10": -0.79, "HSE06-D3(BJ)": -0.71, "rev-vdW-DF2": -0.74, "RPBE": -0.66, "ωB97M-V": -0.73}, "agreement": "The slab's 4 methods with dispersion agree on the sign, and span 0.08 eV, or 10% of r²SCAN+rVV10's value. RPBE, without dispersion, has the same sign as r²SCAN+rVV10.", "zero_point_term_to_add_eV": {"r²SCAN+rVV10": 0.05}}, {"quantity": "reaction energy before anything leaves", "definition": "The energy of the path's end less that of the reactants apart.", "eV": {"r²SCAN+rVV10": -0.68, "HSE06-D3(BJ)": -0.62, "rev-vdW-DF2": -0.53, "RPBE": -0.04, "ωB97M-V": -0.67}, "agreement": "The slab's 4 methods with dispersion agree on the sign, and span 0.15 eV, or 22% of r²SCAN+rVV10's value. RPBE, without dispersion, has the same sign as r²SCAN+rVV10.", "zero_point_term_to_add_eV": {"r²SCAN+rVV10": 0.04}}, {"quantity": "desorption energy of what leaves", "definition": "The energy of the products apart less that of the path's end. It includes the surface's relaxation afterwards, and no barrier to it was searched for.", "eV": {"r²SCAN+rVV10": -0.11, "HSE06-D3(BJ)": -0.1, "rev-vdW-DF2": -0.21, "RPBE": -0.62, "ωB97M-V": -0.06}, "agreement": "The slab's 4 methods with dispersion agree on the sign, and span 0.15 eV, or 136% of r²SCAN+rVV10's value. RPBE, without dispersion, has the same sign as r²SCAN+rVV10.", "zero_point_term_to_add_eV": {"r²SCAN+rVV10": 0.0}}], "rate_constants": {"about": "log₁₀ of rates in s⁻¹ over one saddle at one site, by harmonic transition-state theory. Each takes its method's energies, and r²SCAN+rVV10's quantum vibrations of the atoms that the zero-point terms cover, with those under 50 cm⁻¹ raised to that. The spread is that of the methods with dispersion. It isn't the whole error, since tunnelling, other paths, anharmonic motion and the other atoms' entropy are left out. None is given where a barrier is too low for the theory, or from a molecule that the method binds by under 3kT. They haven't been checked against measurements, and aren't rates of growth or etching.", "tables": [{"of": "From the gas over the saddle. It's for a free site and an ideal gas at 1 Torr, and holds while adsorbed molecules mostly desorb again. None is given where they would mostly fill the site.", "rates": [{"celsius": 700, "log10_per_second": {"r²SCAN+rVV10": 4.0, "HSE06-D3(BJ)": 3.6, "rev-vdW-DF2": 3.1, "RPBE": -0.2, "ωB97M-V": 3.1}, "spread_in_decades": 0.9}, {"celsius": 900, "log10_per_second": {"r²SCAN+rVV10": 3.7, "HSE06-D3(BJ)": 3.3, "rev-vdW-DF2": 2.9, "RPBE": 0.2, "ωB97M-V": 2.9}, "spread_in_decades": 0.8}, {"celsius": 1100, "log10_per_second": {"r²SCAN+rVV10": 3.5, "HSE06-D3(BJ)": 3.1, "rev-vdW-DF2": 2.8, "RPBE": 0.5, "ωB97M-V": 2.8}, "spread_in_decades": 0.7}]}, {"of": "From the path's start over the saddle. The molecule can desorb instead, so this doesn't rank gases by how readily they react.", "rates": [{"celsius": 700, "log10_per_second": {"r²SCAN+rVV10": 5.7, "HSE06-D3(BJ)": 5.3, "rev-vdW-DF2": 5.9, "RPBE": 5.8, "ωB97M-V": 4.7}, "spread_in_decades": 1.2}, {"celsius": 900, "log10_per_second": {"r²SCAN+rVV10": 6.9, "HSE06-D3(BJ)": 6.6, "rev-vdW-DF2": 7.1, "RPBE": 7.0, "ωB97M-V": 6.1}, "spread_in_decades": 1.0}, {"celsius": 1100, "log10_per_second": {"r²SCAN+rVV10": 7.8, "HSE06-D3(BJ)": 7.5, "rev-vdW-DF2": 8.0, "RPBE": 7.8, "ωB97M-V": 7.1}, "spread_in_decades": 0.9}]}]}, "states": {"about": "All of these are r²SCAN+rVV10's, unless a key names another method. An atom's number is its place in the cell, and a bonded neighbour is any atom within about 1.3 times the sum of the covalent radii, which at a saddle can be a mere contact. Energies count from the surface before the step, with any arriving gas far away. An imaginary wavenumber is from DFT's curvature along a direction that the optimiser's model gave, so its size is a lower limit. Stiff vibrations are the harmonic ones above 1300 cm⁻¹, of the atoms around the reacting bonds alone. A slab's gap and edges are those of the whole thin slab at its k-points, surface states and underside included, so they aren't the material's own. Those points omit Γ, so they can overstate even the slab's gap, and serve only to compare states. Where a molecule has no bound empty level, its LUMO is a state of its box. The dipole is the whole cell's, and is positive where its positive end is on top.", "in_order": [{"state": "the surface before the step", "is": "a minimum", "lengths_Å": {"Ga6–C126": 1.96}, "stiff_vibrations_per_cm": [1443, 1450, 3033, 3104, 3132], "bonded_neighbours_Å": {"Ga6": "N17 1.96, N16 1.97, N20 2.00, C126 1.96", "C126": "H129 1.09, H128 1.09, H127 1.09, Ga6 1.96"}, "bader_charges_e": {"Ga6": 1.54, "C126": -0.43}, "gap_eV": {"r²SCAN+rVV10": 3.17, "HSE06-D3(BJ)": 4.08}, "band_edges_from_the_vacuum_eV": {"r²SCAN+rVV10": {"highest_filled": -6.91, "lowest_empty": -3.73}, "HSE06-D3(BJ)": {"highest_filled": -7.44, "lowest_empty": -3.37}}, "dipole_e_Å": 0.75}, {"state": "the arriving gas", "is": "a molecule of NH₃", "lengths_Å": {"N130–H131": 1.01}, "stiff_vibrations_per_cm": [1670, 1670, 3475, 3593, 3595], "bonded_neighbours_Å": {"N130": "H133 1.01, H131 1.01, H132 1.01", "H131": "N130 1.01"}, "bader_charges_e": {"N130": -1.05, "H131": 0.35}, "homo_lumo_gap_eV": {"r²SCAN+rVV10": 6.24, "HSE06-D3(BJ)": 6.76}}, {"state": "the path's start", "is": "a minimum", "energy_eV": -1.95, "lengths_Å": {"H131–C126": 2.47, "N130–H131": 1.02, "Ga6–C126": 1.98, "N130–Ga6": 3.72}, "bonded_neighbours_Å": {"Ga6": "N17 1.96, N16 1.97, N20 1.98, C126 1.98", "C126": "H129 1.09, H127 1.09, H128 1.09, Ga6 1.98", "N130": "H131 1.02, H133 1.02, H132 1.02, Ga10 2.04", "H131": "N130 1.02"}, "bader_charges_e": {"Ga6": 1.55, "C126": -0.43, "N130": -1.18, "H131": 0.44, "sum over the atoms from the gas": 0.13}, "gap_eV": {"r²SCAN+rVV10": 3.24, "HSE06-D3(BJ)": 4.14}, "dipole_e_Å": 1.19, "other_bonds_since_the_reactants": "Ga10–N130 formed"}, {"state": "the saddle", "is": "a saddle", "energy_eV": -0.45, "lengths_Å": {"H131–C126": 1.26, "N130–H131": 1.55, "Ga6–C126": 2.25, "N130–Ga6": 3.31}, "angles_deg": {"N130–H131–C126": 160, "Ga6–C126–H131": 71}, "imaginary_wavenumber_per_cm": 822, "bonded_neighbours_Å": {"Ga6": "N17 1.91, N20 1.91, N16 1.93, C126 2.25", "C126": "H129 1.09, H127 1.09, H128 1.10, H131 1.26, Ga6 2.25", "N130": "H133 1.01, H132 1.02, Ga10 1.91", "H131": "C126 1.26"}, "bader_charges_e": {"Ga6": 1.64, "C126": -0.43, "N130": -1.26, "H131": 0.33}, "gap_eV": {"r²SCAN+rVV10": 3.22, "HSE06-D3(BJ)": 4.12}, "dipole_e_Å": 1.09, "other_bonds_since_the_reactants": "Ga10–N130 formed"}, {"state": "the path's end", "is": "a minimum", "energy_eV": -0.68, "lengths_Å": {"H131–C126": 1.11, "N130–H131": 2.29, "Ga6–C126": 2.76, "N130–Ga6": 3.64}, "bonded_neighbours_Å": {"Ga6": "N17 1.88, N20 1.88, N16 1.89", "C126": "H129 1.09, H127 1.09, H128 1.09, H131 1.11", "N130": "H132 1.01, H133 1.01, Ga10 1.86", "H131": "C126 1.11"}, "bader_charges_e": {"Ga6": 1.63, "C126": -0.07, "N130": -1.29, "H131": 0.04}, "gap_eV": {"r²SCAN+rVV10": 2.68, "HSE06-D3(BJ)": 3.69}, "dipole_e_Å": 0.94, "other_bonds_since_the_reactants": "Ga10–N130 formed"}, {"state": "the surface after the step", "is": "a minimum", "lengths_Å": {"N130–Ga6": 2.07}, "stiff_vibrations_per_cm": [1542, 3431, 3525], "bonded_neighbours_Å": {"Ga6": "N17 1.92, N20 1.92, N16 1.97, N130 2.07", "N130": "H133 1.02, H132 1.02, Ga6 2.07, Ga10 2.09"}, "bader_charges_e": {"Ga6": 1.66, "N130": -1.3}, "gap_eV": {"r²SCAN+rVV10": 3.18, "HSE06-D3(BJ)": 4.07}, "band_edges_from_the_vacuum_eV": {"r²SCAN+rVV10": {"highest_filled": -6.51, "lowest_empty": -3.34}, "HSE06-D3(BJ)": {"highest_filled": -7.03, "lowest_empty": -2.96}}, "dipole_e_Å": 0.99, "other_bonds_since_the_reactants": "Ga10–N130 formed"}, {"state": "the leaving gas", "is": "a molecule of CH₄", "lengths_Å": {"H131–C126": 1.09}, "bonded_neighbours_Å": {"C126": "H131 1.09, H127 1.09, H128 1.09, H129 1.09", "H131": "C126 1.09"}, "bader_charges_e": {"C126": 0.02, "H131": -0.01}, "homo_lumo_gap_eV": {"r²SCAN+rVV10": 9.74, "HSE06-D3(BJ)": 10.18}}]}, "structures": {"about": "Positions in Å of the reacting groups and the atoms that hold them, with the vacuum along +z. The slab is periodic in its plane, so two bonded atoms may be printed a cell apart. The minima and saddles are r²SCAN+rVV10's.", "the path's start": "Ga6 3.62 3.19 16.52; Ga10 3.67 6.35 16.28; N16 4.51 1.61 15.77; N17 1.81 3.18 15.77; N20 4.59 4.75 15.77; C126 3.63 3.10 18.50; H127 2.78 3.63 18.92; H128 3.53 2.06 18.82; H129 4.56 3.48 18.93; N130 3.69 6.44 18.33; H131 3.90 5.54 18.74; H132 4.39 7.12 18.63; H133 2.78 6.75 18.67", "the saddle": "Ga6 3.62 3.24 16.34; Ga10 3.66 6.35 16.39; N16 4.51 1.61 15.80; N17 1.80 3.19 15.77; N20 4.61 4.76 15.74; C126 3.57 3.19 18.60; H127 2.69 3.31 19.23; H128 3.44 2.16 18.22; H129 4.48 3.17 19.18; N130 3.62 5.94 18.25; H131 3.58 4.39 18.21; H132 4.45 6.23 18.76; H133 2.81 6.32 18.74", "the path's end": "Ga6 3.63 3.22 16.17; Ga10 3.65 6.37 16.47; N16 4.52 1.60 15.79; N17 1.79 3.18 15.77; N20 4.61 4.78 15.76; C126 3.54 2.91 18.91; H127 2.67 3.00 19.55; H128 3.41 2.01 18.31; H129 4.46 2.82 19.49; N130 3.60 6.16 18.32; H131 3.60 3.87 18.36; H132 4.43 6.46 18.80; H133 2.81 6.62 18.76"}, "notes_on_the_results": {"doubts": ["The products apart lie below the path's end, so the surface or the molecule has rearranged, and the desorption energy is no plain binding energy."]}, "run_times": ["relaxations with the learned potential PET-MAD and D3(BJ) (129 atoms): 41 s on 8 vCPUs (AMD EPYC).", "search for the step's paths with the learned potential PET-MAD and D3(BJ) (133 atoms): 989 s on 16 vCPUs (AMD EPYC).", "r²SCAN+rVV10 relaxation in our DFT code, with the learned potential PET-MAD choosing the steps, 3 runs (128 to 133 atoms): 84 to 232 s each on 16 vCPUs (AMD EPYC).", "r²SCAN+rVV10 single point in our DFT code, with a search for lower electronic states, 6 runs (128 to 133 atoms): 133 to 674 s each on 16 vCPUs (AMD EPYC, Intel Xeon, Intel Xeon 6975P-C).", "r²SCAN+rVV10 relaxation of a molecule in our DFT code, with the learned potential PET-MAD choosing the steps, 2 runs (4 to 5 atoms): 16 to 22 s each on 8 vCPUs (AMD EPYC).", "r²SCAN+rVV10 single point of a molecule in our DFT code, with a search for lower electronic states, 2 runs (4 to 5 atoms): 16 to 26 s each on 8 vCPUs (AMD EPYC).", "r²SCAN+rVV10 search for saddles and their ends in our DFT code, with the learned potential PET-MAD choosing the steps (133 atoms): 1,328 s on 16 vCPUs (Intel Xeon).", "rev-vdW-DF2 single point of a molecule in our DFT code, with a search for lower electronic states, 2 runs (4 to 5 atoms): 11 to 18 s each on 8 vCPUs (AMD EPYC).", "RPBE single point of a molecule in our DFT code, with a search for lower electronic states, 2 runs (4 to 5 atoms): 7 to 9 s each on 8 vCPUs (AMD EPYC).", "HSE06-D3(BJ) single point of a molecule in our DFT code, with a search for lower electronic states, 2 runs (4 to 5 atoms): 12 to 20 s each on 8 vCPUs (AMD EPYC).", "ωB97M-V single point of a molecule in our DFT code, with a search for lower electronic states, 2 runs (4 to 5 atoms): 30 to 72 s each on 8 vCPUs (AMD EPYC).", "rev-vdW-DF2 single point in our DFT code, with a search for lower electronic states (129 atoms): 97 s on 16 vCPUs (AMD EPYC).", "RPBE single point in our DFT code, with a search for lower electronic states (129 atoms): 147 s on 16 vCPUs (AMD EPYC).", "HSE06-D3(BJ) single point in our DFT code, with a search for lower electronic states (129 atoms): 1,437 s on 16 vCPUs (Intel Xeon).", "a run of our DFT code that needed more memory, 2 runs (128 to 129 atoms): 1,611 to 1,631 s each on 16 vCPUs (AMD EPYC).", "ωB97M-V single point in our DFT code, with a search for lower electronic states (129 atoms): 72 s on one H100.", "rev-vdW-DF2 single points on 4 structures in our DFT code, with a search for lower electronic states (133 atoms): 967 s on 16 vCPUs (Intel Xeon).", "RPBE single points on 4 structures in our DFT code, with a search for lower electronic states (133 atoms): 566 s on 16 vCPUs (AMD EPYC).", "HSE06-D3(BJ) single points on 4 structures in our DFT code, with a search for lower electronic states (133 atoms): 5,800 s on 16 vCPUs (Intel Xeon).", "ωB97M-V single points on 4 structures in our DFT code, with a search for lower electronic states (133 atoms): 260 s on one H100.", "r²SCAN+rVV10 force constants by finite differences in our DFT code, 5 runs (128 to 133 atoms): 774 to 2,062 s each on 16 vCPUs (AMD EPYC, Intel Xeon).", "r²SCAN+rVV10 force constants by finite differences in our DFT code, 2 runs (4 to 5 atoms): 49 to 129 s each on 8 vCPUs (AMD EPYC)."]}